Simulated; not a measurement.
{"formula": "K2AgAsI6", "space_group": "R3", "property": "electric field gradients and quadrupole couplings", "method": {"name": "r²SCAN+rVV10", "program": "dft", "known_error": "In our tests on 74 crystals, 83 quadrupole couplings of various elements lay typically 10% from the measured ones, and within 25% four times in five, though small ones can be far off."}, "notes": ["The gradients are for atoms at rest. Vzz is the tensor's principal value of largest size. A coupling is the size of eQVzz/h, for the isotope's tabulated quadrupole moment Q (Stone, IAEA, INDC(NDS)-0833, 2021). A site's number counts its element's sites in the structure's order.", "Spin–orbit coupling is left out, which can move the gradients at and beside I. In our tests it moved some heavy elements' by next to nothing, and Bi's in Bi₂Se₃ by over half.", "The remaining notes are on the crystal's structure and ground state.", "r²SCAN+rVV10 puts Cu's and Ag's filled d levels too high, so such a compound's gap is typically 1 to 2 eV too narrow, and can close.", "With spin–orbit coupling a gap in r²SCAN+rVV10 is usually too narrow, so it needn't be nearer the real one than the gap without."], "caution": "The crystal's structure or ground state is in some doubt; see the notes after the results.", "values": {"sites": {"K1": {"Vzz_1e21_V_per_m2": 0.85, "asymmetry": 0.0, "isotope": "39K", "quadrupole_coupling_size_MHz": 1.25, "highest_NQR_line_MHz": 0.623}, "K2": {"Vzz_1e21_V_per_m2": 0.94, "asymmetry": 0.0, "isotope": "39K", "quadrupole_coupling_size_MHz": 1.37, "highest_NQR_line_MHz": 0.687}, "Ag": {"Vzz_1e21_V_per_m2": 13.9, "asymmetry": 0.0}, "As": {"Vzz_1e21_V_per_m2": -1.37, "asymmetry": 0.0, "isotope": "75As", "quadrupole_coupling_size_MHz": 10.3, "highest_NQR_line_MHz": 5.17}, "I1": {"Vzz_1e21_V_per_m2": 35.7, "asymmetry": 0.39, "Vzz_axis": "at 27° to its shortest bond (to Ag)", "isotope": "127I", "quadrupole_coupling_size_MHz": 594, "highest_NQR_line_MHz": 173}, "I2": {"Vzz_1e21_V_per_m2": 61.5, "asymmetry": 0.02, "Vzz_axis": "towards a neighbouring As", "isotope": "127I", "quadrupole_coupling_size_MHz": 1023, "highest_NQR_line_MHz": 307}}}, "structure": {"cell": {"a": 8.318, "c": 19.296}, "sites": [["K", "3a", 0, 0, 0], ["K", "3a", 0, 0, 0.4801], ["Ag", "3a", 0, 0, 0.2035], ["As", "3a", 0, 0, 0.7532], ["I", "9b", 0.0291, 0.61, 0.5197], ["I", "9b", 0.0963, 0.3538, 0.3448]], "relaxed_in": "r²SCAN+rVV10", "starting_structure": "a calculated one from the Alexandria database"}, "ground_state": {"method": "r²SCAN+rVV10", "program": "dft", "energy_above_hull_meV_per_atom": 39, "magnetic_order": "none"}, "notes_on_the_results": {"notes": ["By Löwdin's projections, I1's p orbital along the axis of Vzz holds 1.64 electrons, and the two across it 1.90 each on average; I2's p orbital along the axis of Vzz holds 1.46 electrons, and the two across it 1.93 each on average. These counts move charge from anions to cations, so they compare only between sites with like neighbours, and to about 0.03 electron. In our tests such counts followed large changes of a gradient, but not always those of about 10%.", "The remaining notes are on the crystal's structure and ground state.", "The crystal's relaxation moved far from the starting structure."]}, "run_times": {"this_property": ["r²SCAN+rVV10 single point with electric field gradients (10 atoms, 5×5×5 k-mesh): 36 s on 4 vCPUs (Intel Xeon).", "r²SCAN+rVV10 single point (10 atoms, 5×5×5 k-mesh): 67 s on 4 vCPUs (Intel Xeon).", "Together these used 6.9 vCPU-minutes."]}}